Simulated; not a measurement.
{"formula": "CaAu4Al8Si", "space_group": "P4mm", "property": "surface energy and work function", "of": {"face": "(1 0 3)", "terminations": ["Al, with Al at 0.37 Å and Si at 0.58 Å beneath it as cut", "Al, with Al at 0.38 Å and Au at 0.60 Å beneath it as cut"]}, "method": {"name": "r²SCAN on a slab", "program": "dft", "known_error": "In our r²SCAN tests, work functions were 0.2 eV too low on average and up to 0.7 (37 faces of 16 crystals), and five elements' mean surface energies within 21% of measurement; compounds' are untested."}, "notes": ["The surface stress is rough: in our test on one face of a metal, it went from 0.8 to 1.9 N/m with the mesh and the thickness.", "The slab's two sides differ, so its energy and stress are their means, and any pair of numbers is in the order of the terminations.", "The slab is bare and stoichiometric. A learned potential (PET-OMat) chose its cut and starting positions, from which r²SCAN relaxed it, with its middle held. A reconstruction may have been missed, and no other thickness was tried.", "The values leave out spin–orbit coupling."], "values": {"mean_surface_energy_J_per_m2": 1.12, "work_function_eV": [4.24, 4.01], "mean_tensile_surface_stress_averaged_over_directions_N_per_m": 0.1, "outer_atoms_move_out_from_slab_middle_A": [{"Al": -0.24}, {"Al": -0.23}]}, "structure": {"cell": {"a": 4.229, "c": 14.501}, "sites": [["Ca", "1a", 0, 0, 0], ["Au", "1a", 0, 0, 0.2881], ["Au", "1a", 0, 0, 0.7046], ["Au", "1b", 0.5, 0.5, 0.4966], ["Au", "1b", 0.5, 0.5, 0.9128], ["Al", "2c", 0.5, 0, 0.1878], ["Al", "2c", 0.5, 0, 0.3927], ["Al", "2c", 0.5, 0, 0.6021], ["Al", "2c", 0.5, 0, 0.809], ["Si", "1b", 0.5, 0.5, 0.0821]], "relaxed_in": "r²SCAN", "starting_structure": "a calculated one, made by putting other elements into a structure from the Materials Project or the Crystallography Open Database and relaxing it with the learned potential PET-OMat", "slab": {"atoms": 56, "thickness_A": 12.7, "surface_cell": {"a": 4.23, "b": 19.27, "gamma": 90.0}}}, "ground_state": {"method": "r²SCAN", "program": "dft", "energy_above_hull_meV_per_atom": 13, "magnetic_order": "none"}, "notes_on_the_results": {"notes": ["The cut breaks 8.6 Au–Al (2.57 to 2.61 Å), 7.4 Ca–Al (3.45 to 3.48 Å), 2.5 Ca–Au (3.25 Å), 2.5 Ca–Si (3.22 Å), 1.2 Al–Al (2.97 Å), 1.2 Al–Si (2.61 Å) and 1.2 Au–Si (2.46 Å) bonds per nm², besides 12.3 Al–Al (2.99 to 3.04 Å) contacts, for the two new faces together.", "Another cut of this face gives 1.16 J/m², as the mean of its two sides.", "The remaining notes are on the crystal's structure and ground state.", "The crystal lies 13 meV per atom above another structure of this formula, one built by analogy with a form of SmAu₄Al₈Si, in space group I4/mmm."]}, "run_times": {"this_property": ["The learned potential PET-OMat, first guess at the structure, which DFT may not use (14 atoms): 9 s on 4 vCPUs (AMD EPYC).", "The learned potential PET-OMat, screening and relaxations of candidate slabs, 3 runs (at most 112 atoms): from 35 s (1 face) to 6.3 min (14 faces) on 16 vCPUs (AMD EPYC), summing to 7.5 min.", "r²SCAN relaxation in a fixed cell, 5 runs (cell with vacuum): from 14 s (14 atoms, 81 k-points, 4 steps) to 3.1 min (42 atoms, 27 k-points, 8 steps) on 16 vCPUs, summing to 9.0 min.", "r²SCAN single point, 9 runs: from 23 s (14 atoms, 845 k-points) to 4.8 min (112 atoms, 21 k-points, cell with vacuum) on 16 vCPUs, summing to 12 min.", "r²SCAN single point (14 atoms, 169 k-points, cell with vacuum): 51 s on 4 vCPUs (Intel Xeon).", "Together these used 7.6 vCPU-hours.", "These runs were for 5 cuts of its faces together."]}}